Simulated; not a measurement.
{"formula": "CsPuIrO6", "space_group": "C2/m", "property": "electric field gradients and quadrupole couplings", "method": {"name": "r²SCAN+U (U = 1 eV on Pu)", "program": "dft", "known_error": "These runs use the DFT code's usual PAW data, as the ground state did."}, "notes": ["The gradients are for atoms at rest. Vzz is the tensor's principal value of largest size. A coupling is the size of eQVzz/h, for the isotope's tabulated quadrupole moment Q (Stone, IAEA, INDC(NDS)-0833, 2021). A site's number counts its element's sites in the structure's order.", "Spin–orbit coupling is left out, which can move the gradients at and beside Pu and Ir. In our tests it moved some heavy elements' by next to nothing, and Bi's in Bi₂Se₃ by over half.", "The gradients are those of the magnetic state, whose order, uneven filling of the orbitals or slight distortion can give a site a gradient or an asymmetry that the structure's symmetry forbids. Where it makes a site's atoms differ, the largest is given. An NQR line leaves out the hyperfine field of that order, which would split it.", "The gradient at Ir depends on how its open d shell is filled, which spin–orbit coupling, left out here, can change. In our tests on four salts of Fe with nearly degenerate d orbitals, the splittings were mostly 1.6 to 3 times too large.", "The remaining notes are on the crystal's structure and ground state.", "The magnetic orders were compared without spin–orbit coupling, which is strong on Ir, and can change which is lowest.", "r²SCAN+U can choose the wrong magnetic order, or give one to a crystal that really has none."], "caution": "Some of these results are doubtful; see the notes after them.", "values": {"sites": {"Cs": {"Vzz_1e21_V_per_m2": -0.37, "asymmetry": 0.32, "isotope": "133Cs", "quadrupole_coupling_size_MHz": 0.031, "highest_NQR_line_MHz": 0.006}, "Pu1": {"Vzz_1e21_V_per_m2": null}, "Pu2": {"Vzz_1e21_V_per_m2": null}, "Ir": {"Vzz_1e21_V_per_m2": -14.3, "asymmetry": 0.29, "Vzz_axis": "at 20° to its shortest bond (to O)", "isotope": "191Ir", "quadrupole_coupling_size_MHz": 282, "highest_NQR_line_MHz": 143}, "O1": {"Vzz_1e21_V_per_m2": 4.34, "asymmetry": 0.11, "isotope": "17O", "quadrupole_coupling_size_MHz": 2.69, "highest_NQR_line_MHz": 0.804}, "O2": {"Vzz_1e21_V_per_m2": 9.73, "asymmetry": 0.41, "isotope": "17O", "quadrupole_coupling_size_MHz": 6.02, "highest_NQR_line_MHz": 1.75}, "O3": {"Vzz_1e21_V_per_m2": 8.34, "asymmetry": 0.24, "isotope": "17O", "quadrupole_coupling_size_MHz": 5.16, "highest_NQR_line_MHz": 1.53}, "O4": {"Vzz_1e21_V_per_m2": 5.4, "asymmetry": 0.25, "isotope": "17O", "quadrupole_coupling_size_MHz": 3.34, "highest_NQR_line_MHz": 0.991}}}, "structure": {"cell": {"a": 13.067, "b": 7.306, "c": 7.808, "beta": 125.39}, "sites": [["Cs", "4i", 0.3945, 0, 0.6501], ["Pu", "2a", 0, 0, 0], ["Pu", "2c", 0, 0, 0.5], ["Ir", "4e", 0.25, 0.25, 0], ["O", "4i", 0.0773, 0, 0.3539], ["O", "4i", 0.3011, 0, 0.0388], ["O", "8j", 0.1231, 0.2027, 0.0536], ["O", "8j", 0.129, 0.2136, 0.7097]], "relaxed_in": "r²SCAN+U (U = 1 eV on Pu)", "starting_structure": "a calculated one from the Alexandria database"}, "ground_state": {"method": "r²SCAN+U", "program": "dft", "energy_above_hull_meV_per_atom": 55, "magnetic_order": "ferrimagnetic"}, "notes_on_the_results": {"notes": ["In 10²¹ V/m², Vzz comes out as +22.0 (asymmetry 0.51) at Pu1 and +53.4 (asymmetry 0.10) at Pu2. That isn't given as a value, since the f shell may be partly filled, and this calculation can't be relied on for which of its orbitals are filled.", "By Löwdin's projections in the DFT code, Ir's d orbitals hold 6.62 electrons, and dxy + dx²−y² − (dxz + dyz)/2 − dz² is +0.03, with z along the axis of Vzz. These counts move charge from anions to cations, so they compare only between sites with like neighbours, and to about 0.03 electron. A positive imbalance makes Vzz more positive, but uneven p orbitals, which aren't counted, often outweigh it.", "The gradient at Ir is less sure than the known error says.", "At Cs, O1, O2, O3 and O4, a coarser mesh of k-points may change the gradient by up to a quarter, or by 0.04 × 10²¹ V/m² where it is small.", "The remaining notes are on the crystal's structure and ground state.", "The crystal's relaxation began in space group Imma with 18 atoms in the primitive cell, and didn't keep that symmetry.", "The ground state's moments on plutonium are the spins alone, without the orbital moments that spin–orbit coupling brings. The real moments on plutonium, and their order, may be quite different, or they may vanish.", "The electrons with a U may settle in several states, and this is the lowest that a search found in this cell. An order of f orbitals can distort a crystal far more here than it really does.", "The crystal comes out as a metal with its U, which suits insulators: a U favours moments, and an order of charges or orbitals that would open a gap can be missed.", "We don't give the band gap with spin–orbit coupling, which is in doubt."]}, "run_times": {"this_property": ["r²SCAN+U single point with electric field gradients (18 atoms, 576 k-points, spin-polarised): 2.3 min on 16 vCPUs (Intel Xeon).", "r²SCAN+U single point with electric field gradients on a coarser k-mesh as a check (18 atoms, 300 k-points, spin-polarised): 81 s on 16 vCPUs (Intel Xeon).", "r²SCAN+U single point (18 atoms, 300 k-points, spin-polarised): 4.0 min on 16 vCPUs (Intel Xeon).", "Together these used 2.0 vCPU-hours."]}}